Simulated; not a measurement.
{"material": "amorphous Al₂Hf₂O₇ on monolayer WSe₂", "family": "amorphous insulators on monolayer channels", "design": {"channel": "WSe2", "host": "Hf", "guest": "Al", "share": 0.5, "nitrogen": 0}, "what": "one cell of amorphous Al₂Hf₂O₇", "formula": "Al20Hf20O70", "method": "Quenched from the melt with the learned potential PET-MAD, which also gave the vibrations, and relaxed with its cell in r²SCAN (our DFT code). The gap with vibrations is from one snapshot, so its difference from the gap at rest is noisy. A gap is at Γ. It passes over one filled level for every 20 anions, and up to as many empty ones that are spread over fewer than ten atoms. The optical permittivity is from r²SCAN in VASP.", "check_against_measurements": {"summary": "This method failed its check, against 20 barriers for holes by photoemission on MoS₂ and WS₂ of one or more layers. A change of insulator was 1.31 eV off (root mean square), where 0.5 was allowed and predicting no change gives 1.28. The values were 1.0 eV off, and the worst, one each of TiO₂ and ZnO, 2.5 eV. Three changes of channel on silica were 0.95 eV off, against 0.57. Six conduction edges by internal photoemission were from 0.4 eV too low to 1.4 eV too high. These figures are from before hydrogen was tethered to the anions in the melt. The channel's gap, which the barrier for electrons subtracts, is unchecked, as are the density, the permittivity and the bonds.", "properties": {}}, "caveats": ["By our own rule, a cell is partly crystallised if its cations' strongest Bragg peak is over half a perfect crystal's. Glassy ones have 0.15 to 0.4 of it, and some lie between.", "The hybrid's gaps of these glasses can miss those of real films by about 2 eV either way. Silica's is 9.9 eV against a measured 8.9 (Afanas'ev and Stesmans, 2000)."], "quench_ps": 14.1, "partly_crystallised": false, "density_g_cm3": 6.35, "optical_permittivity_zz": 3.397, "gap_ev": {"r2scan": 4.904, "hse06": 5.975, "dielectric_dependent_pbe0": 7.151, "dielectric_dependent_pbe0_with_vibrations": 6.899}, "cations": {"Al": {"anions_around": 4.55, "median_bond_angstrom": 1.807}, "Hf": {"anions_around": 6.3, "median_bond_angstrom": 2.112}}, "largest_force_left_ev_angstrom": 0.035, "structure_from_learned_potential": {"lattice_angstrom": [[11.104, 0.0, 0.0], [0.0, 11.104, 0.0], [0.0, 0.0, 11.104]], "sites_fractional": [["Al", 0.8036, 0.0852, 0.2754], ["O", 0.5436, 0.5165, 0.6985], ["O", 0.5083, 0.0862, 0.8491], ["Al", 0.7597, 0.2587, 0.68], ["O", 0.274, 0.4032, 0.3376], ["O", 0.5538, 0.6606, 0.4867], ["O", 0.6105, 0.8568, 0.0518], ["Hf", 0.3817, 0.7162, 0.4901], ["O", 0.6642, 0.7559, 0.2496], ["O", 0.1622, 0.3473, 0.5446], ["O", 0.4735, 0.36, 0.8904], ["O", 0.0439, 0.3158, 0.2139], ["O", 0.7717, 0.0911, 0.4333], ["O", 0.5077, 0.265, 0.3025], ["Hf", 0.2378, 0.9354, 0.6147], ["Al", 0.8737, 0.0213, 0.9708], ["Hf", 0.1618, 0.4994, 0.4354], ["O", 0.6373, 0.7748, 0.7853], ["Al", 0.3905, 0.3559, 0.2422], ["Hf", 0.34, 0.2788, 0.0049], ["O", 0.3737, 0.0288, 0.6833], ["Al", 0.6924, 0.7278, 0.0981], ["Al", 0.5153, 0.113, 0.6817], ["O", 0.7939, 0.2704, 0.8325], ["Hf", 0.2039, 0.6062, 0.7093], ["O", 0.1123, 0.8339, 0.2219], ["O", 0.7337, 0.5424, 0.3882], ["O", 0.0525, 0.5621, 0.6254], ["O", 0.5281, 0.3781, 0.4982], ["Hf", 0.987, 0.7351, 0.9563], ["Hf", 0.5587, 0.9089, 0.2338], ["O", 0.1871, 0.6959, 0.8683], ["O", 0.2983, 0.4749, 0.7631], ["O", 0.7963, 0.4024, 0.6124], ["Al", 0.9467, 0.2653, 0.8597], ["Al", 0.785, 0.5205, 0.0054], ["O", 0.5235, 0.2094, 0.0653], ["Hf", 0.9837, 0.3116, 0.5615], ["O", 0.6022, 0.8929, 0.4121], ["O", 0.609, 0.2435, 0.7161], ["O", 0.9381, 0.7167, 0.7784], ["Hf", 0.6279, 0.2341, 0.911], ["Al", 0.9082, 0.2609, 0.1446], ["O", 0.9807, 0.906, 0.0321], ["O", 0.5422, 0.1152, 0.5201], ["Al", 0.4673, 0.237, 0.4578], ["Al", 0.1765, 0.6882, 0.2029], ["Hf", 0.3466, 0.7222, 0.949], ["Hf", 0.8105, 0.8267, 0.7044], ["O", 0.9587, 0.312, 0.0055], ["Al", 0.0163, 0.9627, 0.1842], ["O", 0.2666, 0.7164, 0.3481], ["O", 0.2804, 0.1416, 0.9189], ["Hf", 0.8965, 0.5441, 0.3094], ["Hf", 0.7253, 0.7397, 0.4245], ["Al", 0.2516, 0.2241, 0.5935], ["O", 0.7709, 0.2456, 0.2263], ["Hf", 0.2393, 0.9135, 0.325], ["O", 0.8869, 0.7124, 0.3493], ["O", 0.389, 0.2636, 0.6595], ["O", 0.0845, 0.6435, 0.0735], ["O", 0.4135, 0.883, 0.9022], ["O", 0.7414, 0.5506, 0.8444], ["O", 0.4844, 0.6071, 0.9131], ["O", 0.4316, 0.4366, 0.118], ["O", 0.8328, 0.6964, 0.036], ["O", 0.1407, 0.1249, 0.6512], ["O", 0.31, 0.7061, 0.1139], ["O", 0.9676, 0.946, 0.6697], ["O", 0.6468, 0.9922, 0.6805], ["O", 0.9766, 0.1083, 0.8728], ["O", 0.6532, 0.0569, 0.2215], ["Hf", 0.6162, 0.9367, 0.8821], ["O", 0.0935, 0.5618, 0.2737], ["O", 0.6787, 0.3846, 0.0047], ["Hf", 0.8959, 0.5381, 0.7354], ["Hf", 0.9415, 0.0235, 0.4962], ["O", 0.9931, 0.3608, 0.7419], ["O", 0.6444, 0.584, 0.0732], ["O", 0.9081, 0.0956, 0.1261], ["O", 0.3526, 0.8951, 0.4749], ["O", 0.023, 0.1816, 0.4309], ["O", 0.7975, 0.8829, 0.5279], ["O", 0.1429, 0.0559, 0.241], ["O", 0.8089, 0.9067, 0.8694], ["O", 0.2049, 0.3974, 1.0], ["O", 0.9163, 0.9734, 0.3117], ["O", 0.7753, 0.6533, 0.6145], ["Al", 0.4338, 0.3994, 0.7367], ["Al", 0.6122, 0.2116, 0.195], ["O", 0.1213, 0.9475, 0.4719], ["O", 0.2976, 0.2402, 0.1788], ["O", 0.2917, 0.762, 0.6499], ["O", 0.8775, 0.1718, 0.6178], ["Al", 0.5398, 0.4787, 0.0133], ["O", 0.1888, 0.9475, 0.7975], ["Al", 0.6612, 0.0037, 0.5138], ["Al", 0.3403, 0.0171, 0.8457], ["Hf", 0.1677, 0.219, 0.3087], ["Al", 0.6046, 0.6212, 0.8032], ["O", 0.3888, 0.9414, 0.232], ["O", 0.307, 0.184, 0.4452], ["O", 0.9774, 0.4404, 0.4341], ["O", 0.7184, 0.0804, 0.9633], ["Al", 0.0621, 0.037, 0.763], ["O", 0.8729, 0.4779, 0.1428], ["O", 0.9545, 0.5304, 0.9195], ["Hf", 0.6417, 0.4987, 0.5398], ["Hf", 0.0587, 0.4598, 0.0682], ["O", 0.2904, 0.5682, 0.5392]]}, "structure_after_r2scan": {"lattice_angstrom": [[10.794, 0.019, 0.019], [0.019, 11.18, 0.04], [0.019, 0.04, 11.332]], "sites_fractional": [["Al", 0.8024, 0.0849, 0.2789], ["O", 0.5475, 0.511, 0.6999], ["O", 0.5049, 0.0867, 0.849], ["Al", 0.7588, 0.2589, 0.683], ["O", 0.274, 0.3996, 0.3406], ["O", 0.5581, 0.6627, 0.4916], ["O", 0.6088, 0.8559, 0.0497], ["Hf", 0.3855, 0.7277, 0.4889], ["O", 0.6655, 0.7552, 0.2456], ["O", 0.164, 0.346, 0.5485], ["O", 0.4696, 0.3573, 0.8926], ["O", 0.0443, 0.3181, 0.2108], ["O", 0.7662, 0.0865, 0.4327], ["O", 0.5099, 0.2662, 0.3002], ["Hf", 0.2318, 0.9371, 0.615], ["Al", 0.8761, 0.0174, 0.9696], ["Hf", 0.1636, 0.4967, 0.4423], ["O", 0.6372, 0.7717, 0.787], ["Al", 0.3887, 0.3568, 0.2405], ["Hf", 0.3385, 0.2692, 0.0083], ["O", 0.3676, 0.0322, 0.6846], ["Al", 0.6897, 0.7255, 0.0959], ["Al", 0.5109, 0.1162, 0.6827], ["O", 0.7943, 0.2716, 0.8319], ["Hf", 0.2038, 0.6131, 0.7069], ["O", 0.1167, 0.8381, 0.222], ["O", 0.7373, 0.5453, 0.3924], ["O", 0.0523, 0.5601, 0.6241], ["O", 0.5301, 0.3758, 0.4979], ["Hf", 0.9938, 0.7326, 0.9564], ["Hf", 0.5577, 0.9096, 0.2279], ["O", 0.1875, 0.6947, 0.87], ["O", 0.3, 0.4826, 0.756], ["O", 0.7973, 0.3998, 0.6133], ["Al", 0.9505, 0.2659, 0.8611], ["Al", 0.7842, 0.521, 0.0083], ["O", 0.5228, 0.2066, 0.0649], ["Hf", 0.9816, 0.3099, 0.5622], ["O", 0.5966, 0.8927, 0.4056], ["O", 0.6058, 0.2436, 0.7201], ["O", 0.9441, 0.7143, 0.7805], ["Hf", 0.6279, 0.2329, 0.911], ["Al", 0.9121, 0.2542, 0.141], ["O", 0.9818, 0.902, 0.0334], ["O", 0.5403, 0.1174, 0.5234], ["Al", 0.4711, 0.2372, 0.4519], ["Al", 0.1831, 0.6936, 0.2059], ["Hf", 0.3503, 0.7223, 0.9486], ["Hf", 0.8112, 0.8208, 0.7042], ["O", 0.9546, 0.3124, 0.0046], ["Al", 0.0166, 0.9633, 0.1828], ["O", 0.2863, 0.7321, 0.3405], ["O", 0.2733, 0.1346, 0.9254], ["Hf", 0.9028, 0.5455, 0.3084], ["Hf", 0.7249, 0.7409, 0.4165], ["Al", 0.2525, 0.2212, 0.5946], ["O", 0.774, 0.2428, 0.226], ["Hf", 0.241, 0.9205, 0.3273], ["O", 0.8914, 0.7128, 0.3492], ["O", 0.3851, 0.2624, 0.6689], ["O", 0.0875, 0.6415, 0.0811], ["O", 0.4131, 0.8826, 0.8973], ["O", 0.7431, 0.5468, 0.8498], ["O", 0.4844, 0.6025, 0.9102], ["O", 0.4286, 0.4341, 0.1171], ["O", 0.8317, 0.6942, 0.0295], ["O", 0.1331, 0.1259, 0.6485], ["O", 0.3167, 0.7101, 0.1108], ["O", 0.9672, 0.9441, 0.6656], ["O", 0.6392, 0.9888, 0.6794], ["O", 0.9758, 0.1088, 0.8726], ["O", 0.6527, 0.0567, 0.2187], ["Hf", 0.6149, 0.9362, 0.8788], ["O", 0.1014, 0.5754, 0.2903], ["O", 0.6793, 0.3823, 0.0064], ["Hf", 0.8975, 0.5364, 0.7377], ["Hf", 0.9385, 0.0228, 0.4955], ["O", 0.9956, 0.3571, 0.7418], ["O", 0.64, 0.5823, 0.0754], ["O", 0.9123, 0.0925, 0.1225], ["O", 0.3522, 0.905, 0.4787], ["O", 0.0181, 0.1829, 0.4307], ["O", 0.7915, 0.8771, 0.5294], ["O", 0.1408, 0.0598, 0.2443], ["O", 0.8125, 0.9063, 0.8643], ["O", 0.2065, 0.3926, 0.9932], ["O", 0.915, 0.9731, 0.3106], ["O", 0.7769, 0.6453, 0.6273], ["Al", 0.4337, 0.3963, 0.7405], ["Al", 0.6124, 0.2111, 0.192], ["O", 0.1172, 0.9493, 0.4707], ["O", 0.2955, 0.2406, 0.1807], ["O", 0.2912, 0.7675, 0.6485], ["O", 0.8729, 0.1691, 0.6175], ["Al", 0.5372, 0.4763, 0.0126], ["O", 0.183, 0.948, 0.7963], ["Al", 0.6537, 0.9987, 0.5145], ["Al", 0.3345, 0.0166, 0.8447], ["Hf", 0.1649, 0.2212, 0.3111], ["Al", 0.6068, 0.6176, 0.8012], ["O", 0.3886, 0.9574, 0.2308], ["O", 0.3073, 0.1848, 0.4475], ["O", 0.9772, 0.4364, 0.433], ["O", 0.7185, 0.0773, 0.9615], ["Al", 0.0548, 0.0383, 0.7599], ["O", 0.8753, 0.4857, 0.1433], ["O", 0.9632, 0.5306, 0.9192], ["Hf", 0.6433, 0.4984, 0.5409], ["Hf", 0.0601, 0.4597, 0.062], ["O", 0.2891, 0.581, 0.5349]]}, "run_times": ["r²SCAN and HSE06 on the channel in our DFT code, 2 runs (3 to 12 atoms): 24 to 45 s each on 16 vCPUs (AMD EPYC, Intel Xeon).", "melt, quench and vibrations of the glass with PET-MAD, 6 runs (110 atoms): 1,183 to 3,055 s each on 4 vCPUs (AMD EPYC, Intel Xeon).", "r²SCAN relaxation of the glass in our DFT code, 6 runs (110 atoms): 103 to 421 s each on 16 vCPUs (AMD EPYC, Intel Xeon).", "levels of the glass in our DFT code, once with HSE06 and twice with dielectric-dependent PBE0, 6 runs (110 atoms): 289 to 497 s each on 16 vCPUs (AMD EPYC).", "melt and quench of the film with PET-MAD, 16 runs (144 atoms): 2,312 to 3,103 s each on 4 vCPUs (AMD EPYC).", "relaxation of the sheet on the film with PET-MAD and D3, 16 runs (180 atoms): 333 to 708 s each on 4 vCPUs (AMD EPYC, Intel Xeon).", "r²SCAN+rVV10 relaxation of the stack in our DFT code, 16 runs (180 atoms): 97 to 566 s each on 16 vCPUs (AMD EPYC, Intel Xeon)."]}